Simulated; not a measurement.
{"formula": "CaScTaIr2", "space_group": "I-4m2", "property": "plasma frequency and Fermi velocity", "method": {"name": "r²SCAN", "program": "The DFT code and BoltzTraP2 26.3.1", "known_error": "In our tests on 28 metals, its plasma frequencies missed the measured ones by 13% in the median and were mostly too high, most of all in the magnets Fe and FeSn, at 1.7 and 2.6 times the measured."}, "notes": ["BoltzTraP2 interpolated the bands from 444 irreducible k-points. The sums over the Fermi surface are at 300 K, without spin–orbit coupling. The plasma frequency is Drude's, unscreened. All electrons are taken to have one mean free path λ, which isn't calculated. Correlations that make electrons heavier are left out."], "values": {"plasma_frequency_eV": 2.89, "rms_fermi_velocity_1e5_m_per_s": 3.05, "resistivity_times_mean_free_path_1e-16_ohm_m2": 21.0, "lowest_plasma_frequency_eV": 2.67, "highest_plasma_frequency_eV": 3.29, "resistivity_times_mean_free_path_along_best_axis_1e-16_ohm_m2": 16.1, "resistivity_times_mean_free_path_along_worst_axis_1e-16_ohm_m2": 24.8}, "structure": {"cell": {"a": 4.369, "c": 10.952}, "sites": [["Ca", "2a", 0, 0, 0], ["Sc", "2c", 0, 0.5, 0.25], ["Ta", "2d", 0, 0.5, 0.75], ["Ir", "4e", 0, 0, 0.3819]], "relaxed_in": "r²SCAN", "starting_structure": "a calculated one from the Alexandria database"}, "ground_state": {"method": "r²SCAN", "program": "dft", "energy_above_hull_meV_per_atom": 67, "magnetic_order": "none"}, "notes_on_the_results": {"notes": ["The plasma frequency is 2.67 eV in the ab plane and 3.29 along c, with a root mean square of 2.89. On their own k-mesh, these sums have 0.72 states per eV and atom at the Fermi level.", "The resistivity times λ is 24.8 × 10⁻¹⁶ Ω m² in the ab plane and 16.1 along c, with a harmonic mean of 21.0."]}, "run_times": {"this_property": ["r²SCAN single point with band energies, 4 runs (5 atoms, 512 k-points): from 11 s (bands at 89 k-points) to 47 s (bands at 320 k-points) on 4 vCPUs (AMD EPYC), summing to 1.9 min.", "r²SCAN single point with band energies (5 atoms, 512 k-points, bands at 444 k-points): 14 s on 16 vCPUs (AMD EPYC).", "BoltzTraP2, band interpolation and Boltzmann transport, 3 runs (5 atoms, 2 bands): from 4 s (89 irreducible k-points) to 5 s (180 irreducible k-points) on 4 vCPUs (AMD EPYC), summing to 13 s.", "Together these used 12 vCPU-minutes."]}}